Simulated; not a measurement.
{"subject": "A substitution in water: the Si–O bond of C=C(C)C(=O)OC[Si:1](OC)(OC)[O:2]C, attacked in water by OH⁻, with 3 further water molecules", "context": "The etchant is met in TMAH, KOH and ammonia baths. Clusters and etchants are crossed systematically, so this needn't be a workable etch, and one step's rate isn't a film's etch rate.", "cluster_smiles": "C=C(C)C(=O)OC[Si:1](OC)(OC)[O:2]C", "etchant_smiles": "[OH-:3]", "numbered_atoms": "1 is the centre, 2 leaves it, and 3 or an atom like it attacks. Protons on N, O, S and halogens are free to move, so the names are of the starting forms.", "total_charge": -1, "method": {"search": "A learned potential (OrbMol-v2), with a correction for the solvent that we fitted to DFT, searched at random for the complexes, intermediates and saddles, with protons passing directly or by way of the other molecules. It kept only paths on which the named etchant breaks the named bond, though a water may bind the centre too, and which leave the cluster's other bonds whole. So an attack by another of the molecules, on another bond or on a capping group may be faster. Most of that search ran on a quicker network that we taught to copy the potential, which then refined the lowest. All structures are closed shells, so no path by way of radicals, or of the solid's own electrons and holes, was searched.", "structures_and_vibrations": "B3LYP-D4 in PySCF, in a C-PCM continuum of water with SMD's radii (but at least 2 Å for metals), then converged the lowest candidates, followed each saddle downhill to both its ends by relaxations in short steps, and gave the vibrations, by differences of its forces. Its basis is def2-SVP on H to F, and def2-TZVP on heavier atoms without the main groups' f functions, with diffuse functions on N, chalcogens and halogens. Every structure, vibration and energy here is from DFT or beyond. ", "energies": "Final energies are single points by PySCF, in the def2-TZVPD basis with density fitting, in SMD's continuum of water at 25 °C, with SMD18's radii for Br and I and at least 2 Å for each metal. Elements past Kr have def2's scalar-relativistic core potentials, and there is no other relativity, no spin–orbit coupling and no counterpoise correction. The second continuum is C-PCM, with 1.2 times the van der Waals radii (1.32 Å for H, and at least 2.4 Å for metals) and no surface tensions. The values in a vacuum are on the same structures. There most ions with two or more negative charges don't bind their last electrons, which only the basis holds in. CCSD(T) is a composite estimate of its basis limit in a vacuum, with ωB97M-V's solvation energy added: Hartree–Fock in quadruple zeta, MP2's correlation extrapolated from triple and quadruple zeta (both by PySCF), and Psi4's DLPNO-CCSD(T) less its local MP2 in triple zeta, with its normal cut-offs, but for a tight one on pairs and looser ones on triples. The bases are jun-cc-pV(n+d)Z for H, B to F and Al to Cl, cc-pwCVnZ for the d block, and aug-cc-pwCVnZ less its highest diffuse shell for the heavier p block, with core potentials from Cu on. The d block's outer cores and the heavier p block's d shells are correlated, and other cores are frozen. On 14 small reactions of ours, the local approximation was 0.014 eV (0.6% of their mean size) from canonical CCSD(T) on average, and at most 0.04 eV (3%), and bound every complex a little too weakly.", "charges_and_bond_orders": "Charges, Wiberg's bond orders (both in intrinsic atomic orbitals) and frontier levels are ωB97M-V's in SMD. Atoms are numbered by their lines in that point's own structure, and angles are in degrees.", "free_energies": "A free energy adds to each method's energy the zero-point and thermal terms of a rigid rotor and harmonic oscillator, with Grimme's free-rotor entropy for soft modes, at 1 mol/L. Each state is the lowest arrangement that was found for it, with no symmetry number or entropy of conformers, so values are for one bond. Changes of conformer and of hydrogen bonds, the moves of protons away from an intermediate's centre or within the reactants' and products' complexes, and a metal's uptake of water are all taken to be fast.", "barriers_and_rates": "The barrier is the largest rise in free energy along the path, from the separate reactants, their complex, or any intermediate that is reached before that rise's top. B3LYP-D4, with estimated thermal terms, judges which minima off the path are so reached. But where such a minimum seemed deep enough to raise the barrier, and its way in lay within about 30 kJ/mol of that top, ωB97M-V at 25 °C settles it for all methods. Every method's barrier is along the path that is lowest by ωB97M-V, which needn't be its own lowest. Rates are Eyring's, with no tunnelling or recrossing. The continuum is that of pure water at 25 °C at every temperature, which is a rough stand-in for a hot or concentrated bath, and its own entropy is counted in the energy. Bringing molecules together costs a gas's entropy here, so a barrier from the separate reactants probably grows too fast with temperature, by roughly 15 kJ/mol in 100 K, and these rates give no reliable activation energy."}, "known_errors": "These calculations missed their check against measurements, in every method. On 31 measured rates of molecules in water, ωB97M-V's barriers are 13 kJ/mol (17%) off on average, which is over a hundredfold in rate. It orders 49 of 53 clearly different pairs of molecules' rates rightly, but its differences are about as far off as the measured ones are large. Against 19 etch rates of Si, Ge and their compounds, each taken as one site's barrier, it's 27 kJ/mol (30%) off, and orders only 16 of 21 clear pairs rightly, so it doesn't predict selectivities. Its 22 activation energies are 30 kJ/mol (51%) too low on average. No molecule tested an oxidation, fluoride's attack on Si, or any bond of Si or Ge but Si–O, and nothing tested HfO₂, ZrO₂, a low-k film or any III–V compound but AlN. For Si–O bonds, ωB97M-V's barriers are 13 kJ/mol (19%) too high on average for four methylsiloxanes with H₃O⁺ and OH⁻, but 30 (30%) too low against six etch rates of silica. Water's own path also runs in such a bath, so a barrier above water's doesn't mean that this etchant slows the step. In our own tests, three new searches in place of the one, with an earlier and less thorough way of following them up, moved 102 barriers by 4 kJ/mol (6%) on average, 13 of them by over 10, and by at most 26. Converging and vibrating the structures again in a triple-zeta basis on every atom moved 21 smaller cases' barriers by 1.2 kJ/mol (1.4%) on average, and by at most 4. The forces leave out the grid's response. Adding it, on a finer grid, moved 34 structures' free energies by 0.3 kJ/mol on average (0.4% of a typical barrier), and by at most 3.", "separate_reactants": {"about": "The zero of every level is the cluster alone at 1 mol/L, and the etchant together with its waters at 1 mol/L, each in the continuum.", "cluster": {"centre": "Si8", "centre's_charge": 1.8, "centre's_neighbours": [{"atoms": "Si8–O13", "group": "O(C), which leaves", "length_ang": 1.63, "bond_order": 0.76, "charge": -0.76, "hydrogen_bonds_accepted": 0}, {"atoms": "Si8–C7", "group": "CH₂(O)", "length_ang": 1.887, "bond_order": 0.75, "charge": -0.49, "angle_from_the_leaving_atom": 115}, {"atoms": "Si8–O9", "group": "O(C)", "length_ang": 1.637, "bond_order": 0.75, "charge": -0.76, "hydrogen_bonds_accepted": 0, "angle_from_the_leaving_atom": 107}, {"atoms": "Si8–O11", "group": "O(C)", "length_ang": 1.636, "bond_order": 0.73, "charge": -0.76, "hydrogen_bonds_accepted": 0, "angle_from_the_leaving_atom": 107}], "highest_filled_eV": -9.866, "lowest_empty_eV": 0.704}, "etchant_with_its_waters": {"molecules": "OH⁻ + 3 H₂O", "highest_filled_eV": -9.85}}, "mechanism": "associative: the centre takes a new group, and the bond breaks afterwards", "lowest_path_found": [{"point": "the reactants' complex", "molecules": "SiC₈H₁₆O₅ + OH⁻ + 3 H₂O", "free_energy_at_25_C_kJ_per_mol": {"ωB97M-V": 29.8, "PBE0-D3(BJ)": 31.2, "r²SCAN-D4": 27.9, "LC-ωPBE-D3(BJ)": 35.4, "ωB97M-V in C-PCM": 35.5}, "energy_without_thermal_terms_by_ωB97M-V_kJ_per_mol": -38.0, "centre": "Si8", "centre's_charge": 1.8, "centre's_neighbours": [{"atoms": "Si8–O13", "group": "O(C), which leaves", "length_ang": 1.633, "bond_order": 0.75, "charge": -0.75, "hydrogen_bonds_accepted": 0}, {"atoms": "Si8–C7", "group": "CH₂(O)", "length_ang": 1.883, "bond_order": 0.76, "charge": -0.48, "angle_from_the_leaving_atom": 115}, {"atoms": "Si8–O9", "group": "O(C)", "length_ang": 1.643, "bond_order": 0.73, "charge": -0.73, "hydrogen_bonds_accepted": 1, "angle_from_the_leaving_atom": 111}, {"atoms": "Si8–O11", "group": "O(C)", "length_ang": 1.633, "bond_order": 0.74, "charge": -0.74, "hydrogen_bonds_accepted": 1, "angle_from_the_leaving_atom": 107}]}, {"point": "saddle 1", "what": "Between the two ends of its descents, Si8–O17 forms.", "unstable_mode_per_cm": "77i", "that_mode_mostly_changes": ["Si8–O17"], "free_energy_at_25_C_kJ_per_mol": {"ωB97M-V": 54.2, "PBE0-D3(BJ)": 61.0, "r²SCAN-D4": 51.7, "LC-ωPBE-D3(BJ)": 63.1, "ωB97M-V in C-PCM": 56.0}, "energy_without_thermal_terms_by_ωB97M-V_kJ_per_mol": -14.9, "centre": "Si8", "centre's_charge": 1.76, "centre's_neighbours": [{"atoms": "Si8–O13", "group": "O(C), which leaves", "length_ang": 1.652, "bond_order": 0.71, "charge": -0.76, "hydrogen_bonds_accepted": 0}, {"atoms": "Si8–C7", "group": "CH₂(O)", "length_ang": 1.889, "bond_order": 0.76, "charge": -0.46, "angle_from_the_leaving_atom": 117}, {"atoms": "Si8–O9", "group": "O(C)", "length_ang": 1.635, "bond_order": 0.76, "charge": -0.74, "hydrogen_bonds_accepted": 0, "angle_from_the_leaving_atom": 110}, {"atoms": "Si8–O11", "group": "O(C)", "length_ang": 1.668, "bond_order": 0.68, "charge": -0.77, "hydrogen_bonds_accepted": 0, "angle_from_the_leaving_atom": 105}, {"atoms": "Si8–O17", "group": "OH", "length_ang": 2.63, "bond_order": 0.13, "charge": -0.91, "hydrogen_bonds_accepted": 2, "angle_from_the_leaving_atom": 79}]}, {"point": "intermediate 1", "what": "an adduct", "molecules": "SiC₈H₁₇O₆⁻ + 3 H₂O", "free_energy_at_25_C_kJ_per_mol": {"ωB97M-V": 4.4, "PBE0-D3(BJ)": 16.6, "r²SCAN-D4": 5.7, "LC-ωPBE-D3(BJ)": 14.0, "ωB97M-V in C-PCM": 8.9}, "energy_without_thermal_terms_by_ωB97M-V_kJ_per_mol": -77.8, "centre": "Si8", "centre's_charge": 1.72, "centre's_neighbours": [{"atoms": "Si8–O13", "group": "O(C), which leaves", "length_ang": 1.79, "bond_order": 0.52, "charge": -0.74, "hydrogen_bonds_accepted": 1}, {"atoms": "Si8–C7", "group": "CH₂(O)", "length_ang": 1.927, "bond_order": 0.71, "charge": -0.48, "angle_from_the_leaving_atom": 85}, {"atoms": "Si8–O9", "group": "O(C)", "length_ang": 1.792, "bond_order": 0.52, "charge": -0.74, "hydrogen_bonds_accepted": 1, "angle_from_the_leaving_atom": 177}, {"atoms": "Si8–O11", "group": "O(C)", "length_ang": 1.7, "bond_order": 0.64, "charge": -0.72, "hydrogen_bonds_accepted": 1, "angle_from_the_leaving_atom": 89}, {"atoms": "Si8–O16", "group": "OH", "length_ang": 1.69, "bond_order": 0.7, "charge": -0.91, "hydrogen_bonds_accepted": 0, "angle_from_the_leaving_atom": 90}]}, {"point": "saddle 2", "what": "Between the two ends of its descents, Si8–O13 breaks, H35 moves from O15 to O13 and H37 moves from O16 to O15.", "unstable_mode_per_cm": "82i", "that_mode_mostly_changes": ["Si8–O13"], "free_energy_at_25_C_kJ_per_mol": {"ωB97M-V": 36.0, "PBE0-D3(BJ)": 40.8, "r²SCAN-D4": 29.8, "LC-ωPBE-D3(BJ)": 45.5, "ωB97M-V in C-PCM": 33.9}, "energy_without_thermal_terms_by_ωB97M-V_kJ_per_mol": -33.6, "centre": "Si8", "centre's_charge": 1.76, "centre's_neighbours": [{"atoms": "Si8–O13", "group": "O(C), which leaves", "length_ang": 2.521, "bond_order": 0.15, "charge": -0.71, "hydrogen_bonds_accepted": 2}, {"atoms": "Si8–C7", "group": "CH₂(O)", "length_ang": 1.891, "bond_order": 0.75, "charge": -0.47, "angle_from_the_leaving_atom": 74}, {"atoms": "Si8–O9", "group": "O(C)", "length_ang": 1.671, "bond_order": 0.68, "charge": -0.77, "hydrogen_bonds_accepted": 0, "angle_from_the_leaving_atom": 173}, {"atoms": "Si8–O11", "group": "O(C)", "length_ang": 1.659, "bond_order": 0.68, "charge": -0.73, "hydrogen_bonds_accepted": 1, "angle_from_the_leaving_atom": 81}, {"atoms": "Si8–O16", "group": "OH", "length_ang": 1.643, "bond_order": 0.78, "charge": -0.92, "hydrogen_bonds_accepted": 0, "angle_from_the_leaving_atom": 81}], "other_changing_bonds": [{"atoms": "O13–H35", "length_ang": 1.417, "bond_order": 0.26}, {"atoms": "O15–H35", "length_ang": 1.066, "bond_order": 0.6}]}, {"point": "the products' complex", "molecules": "SiC₇H₁₃O₅⁻ + CH₄O + 3 H₂O", "free_energy_at_25_C_kJ_per_mol": {"ωB97M-V": -22.6, "PBE0-D3(BJ)": -22.6, "r²SCAN-D4": -26.2, "LC-ωPBE-D3(BJ)": -16.3, "ωB97M-V in C-PCM": -16.6}, "energy_without_thermal_terms_by_ωB97M-V_kJ_per_mol": -99.4, "centre": "Si8", "centre's_charge": 1.75, "centre's_neighbours": [{"atoms": "Si8–O13", "group": "OH(C), which leaves", "length_ang": 3.583, "bond_order": 0, "charge": -0.65, "hydrogen_bonds_accepted": 1}, {"atoms": "Si8–C7", "group": "CH₂(O)", "length_ang": 1.893, "bond_order": 0.71, "charge": -0.5}, {"atoms": "Si8–O9", "group": "O(C)", "length_ang": 1.667, "bond_order": 0.68, "charge": -0.74, "hydrogen_bonds_accepted": 1}, {"atoms": "Si8–O11", "group": "O(C)", "length_ang": 1.668, "bond_order": 0.68, "charge": -0.74, "hydrogen_bonds_accepted": 1}, {"atoms": "Si8–O16", "group": "O", "length_ang": 1.582, "bond_order": 1.0, "charge": -1.07, "hydrogen_bonds_accepted": 2}], "imaginary_modes_counted_as_real_per_cm": ["3i"]}], "barrier": {"at_25_C_kJ_per_mol": {"ωB97M-V": 54.2, "PBE0-D3(BJ)": 61.0, "r²SCAN-D4": 51.7, "LC-ωPBE-D3(BJ)": 63.1, "ωB97M-V in C-PCM": 56.0}, "range_over_the_methods_kJ_per_mol": 11.4, "that_range_as_percent_of_ωB97M-V's_barrier": 21, "by_ωB97M-V_it_runs": "from the separate reactants to saddle 1", "its_parts_by_ωB97M-V_kJ_per_mol": {"energy_in_a_vacuum": -47.4, "the_continuum": 32.5, "zero_point_energy": 9.1, "thermal_enthalpy": -2.8, "minus_T_times_entropy": 62.7}, "the_same_rise_by_the_structures'_B3LYP-D4_kJ_per_mol": 60.8}, "rates": [{"celsius": 25, "barrier_by_ωB97M-V_kJ_per_mol": 54.2, "log10_of_the_rate_per_second_with_1_mol_per_L_of_etchant": {"ωB97M-V": 3.3, "PBE0-D3(BJ)": 2.1, "r²SCAN-D4": 3.7, "LC-ωPBE-D3(BJ)": 1.7, "ωB97M-V in C-PCM": 3.0}, "log10_of_the_dilute_rate_constant_from_the_separate_reactants_by_ωB97M-V_L_per_mol_s": 3.3}, {"celsius": 80, "barrier_by_ωB97M-V_kJ_per_mol": 65.5, "log10_of_the_rate_per_second_with_1_mol_per_L_of_etchant": {"ωB97M-V": 3.2, "PBE0-D3(BJ)": 2.2, "r²SCAN-D4": 3.5, "LC-ωPBE-D3(BJ)": 1.9, "ωB97M-V in C-PCM": 2.9}}], "net_reaction": {"about": "That bond's reaction with the neutral reagent, between separate molecules in the continuum with no explicit water, each at 1 mol/L but for water, which is pure. Against eight measured equilibria, ωB97M-V's net reactions are 28 kJ/mol (109%) too favourable for the four in which HF replaces a borate's OH, and 6 (47%) off on average for the rest.", "smiles": "C=C(C)C(=O)OC[Si](OC)(OC)OC + O >> C=C(C)C(=O)OC[Si](O)(OC)OC + CO", "free_energy_at_25_C_kJ_per_mol": {"ωB97M-V": -13.8, "PBE0-D3(BJ)": -14.7, "r²SCAN-D4": -14.8, "LC-ωPBE-D3(BJ)": -13.7, "CCSD(T)": -12.4, "ωB97M-V in C-PCM": -15.4}, "energy_without_thermal_terms_by_ωB97M-V_kJ_per_mol": -2.2}, "starts_in_the_search": 7955, "series": ["C=C(C)C(=O)OC[Si:1](OC)(OC)[O:2]C with each etchant"], "structures_ang": {"the separate cluster": ["C -0.133 -3.679 -0.286", "C -1.080 -2.807 0.098", "C -2.177 -3.140 1.071", "C -1.090 -1.411 -0.425", "O -1.903 -0.567 -0.072", "O -0.130 -1.142 -1.311", "C -0.049 0.208 -1.829", "Si 0.512 1.466 -0.539", "O 1.819 2.184 -1.215", "C 2.563 3.268 -0.651", "O 0.864 0.747 0.888", "C 1.832 -0.277 1.133", "O -0.568 2.647 -0.228", "C -1.723 2.644 0.611", "H 0.654 -3.404 -0.990", "H -0.128 -4.700 0.106", "H -3.169 -2.994 0.613", "H -2.133 -2.483 1.954", "H -2.094 -4.184 1.404", "H -1.020 0.494 -2.263", "H 0.684 0.146 -2.643", "H 1.932 4.166 -0.556", "H 2.957 2.999 0.343", "H 3.405 3.490 -1.321", "H 2.469 -0.456 0.253", "H 2.469 0.031 1.975", "H 1.318 -1.214 1.393", "H -1.532 2.096 1.546", "H -1.972 3.687 0.852", "H -2.575 2.182 0.091"], "the reactants' complex": ["C -1.643 -1.849 -2.628", "C -2.028 -2.115 -1.368", "C -3.363 -2.706 -1.010", "C -1.143 -1.789 -0.216", "O -1.507 -1.856 0.951", "O 0.091 -1.400 -0.546", "C 0.964 -0.963 0.524", "Si 0.361 0.610 1.366", "O 1.687 1.580 1.382", "C 1.769 2.857 2.028", "O -0.826 1.306 0.488", "C -2.206 1.516 0.802", "O -0.222 0.406 2.879", "C 0.459 -0.209 3.975", "O 2.103 -1.835 -2.747", "O -0.378 1.690 -2.327", "O 3.540 1.493 -0.803", "O 2.041 0.772 -2.843", "H -2.308 -2.071 -3.467", "H -0.674 -1.402 -2.855", "H -3.941 -2.013 -0.376", "H -3.945 -2.923 -1.915", "H -3.241 -3.638 -0.435", "H 1.931 -0.790 0.037", "H 1.089 -1.777 1.254", "H 2.792 3.236 1.899", "H 1.550 2.762 3.103", "H 1.060 3.567 1.574", "H -2.709 0.559 1.003", "H -2.307 2.173 1.678", "H -2.677 1.996 -0.067", "H 1.399 0.319 4.200", "H -0.198 -0.163 4.854", "H 0.684 -1.265 3.751", "H 1.401 -2.015 -2.101", "H -0.510 1.539 -1.372", "H 0.549 1.339 -2.525", "H 2.916 1.510 -0.052", "H 2.974 1.228 -1.599", "H 2.097 -0.820 -2.820", "H 2.372 1.141 -3.674"], "saddle 1": ["C -2.814 -2.357 2.210", "C -3.141 -1.258 1.508", "C -4.548 -0.917 1.102", "C -2.088 -0.302 1.056", "O -2.332 0.634 0.301", "O -0.878 -0.545 1.538", "C 0.243 0.238 1.048", "Si 0.801 -0.235 -0.695", "O 0.554 0.801 -1.935", "C 1.418 1.647 -2.677", "O -0.296 -1.451 -1.010", "C -0.381 -2.145 -2.247", "O 2.285 -0.944 -0.847", "C 2.655 -2.157 -0.199", "O -1.510 3.250 -0.456", "O 1.043 3.828 0.346", "O 2.363 1.679 0.206", "O 3.659 0.592 2.156", "H -3.587 -3.063 2.527", "H -1.781 -2.581 2.480", "H -4.841 0.074 1.486", "H -4.641 -0.872 0.004", "H -5.254 -1.666 1.484", "H 1.048 0.034 1.762", "H -0.002 1.305 1.108", "H 1.439 2.659 -2.244", "H 2.445 1.252 -2.705", "H 1.036 1.711 -3.707", "H -0.708 -1.472 -3.058", "H -1.117 -2.956 -2.144", "H 0.590 -2.586 -2.531", "H 2.062 -3.007 -0.574", "H 2.514 -2.089 0.894", "H 3.718 -2.348 -0.402", "H -1.690 2.333 -0.174", "H 1.084 4.113 1.270", "H 1.608 2.944 0.300", "H -0.590 3.439 -0.144", "H 3.012 1.769 -0.504", "H 3.485 -0.357 2.090", "H 3.137 1.009 1.376"], "intermediate 1": ["C -4.173 0.592 -0.027", "C -3.640 -0.459 0.619", "C -4.401 -1.720 0.922", "C -2.218 -0.437 1.079", "O -1.693 -1.391 1.644", "O -1.578 0.698 0.840", "C -0.167 0.767 1.156", "Si 1.038 -0.252 0.050", "O -0.196 -0.551 -1.214", "C -0.813 0.476 -1.963", "O 2.053 0.627 -0.994", "C 2.273 0.430 -2.379", "O 2.213 0.000 1.376", "C 3.535 -0.494 1.313", "O -1.603 -2.782 -1.501", "O 1.288 -1.920 0.149", "O 3.005 3.018 -0.084", "O 2.434 2.333 2.625", "H -5.213 0.567 -0.364", "H -3.595 1.493 -0.235", "H -5.433 -1.647 0.553", "H -4.426 -1.916 2.006", "H -3.918 -2.592 0.451", "H 0.074 1.836 1.070", "H -0.034 0.483 2.209", "H -0.515 0.419 -3.025", "H -0.542 1.481 -1.595", "H -1.910 0.385 -1.910", "H 3.359 0.443 -2.573", "H 1.804 1.234 -2.969", "H 1.871 -0.534 -2.724", "H 3.573 -1.577 1.527", "H 3.991 -0.326 0.321", "H 4.156 0.023 2.065", "H -1.369 -3.106 -2.382", "H 2.877 2.937 0.884", "H 0.753 -2.427 -0.477", "H 2.677 2.149 -0.425", "H 2.312 1.434 2.200", "H -1.078 -1.938 -1.395", "H 3.226 2.245 3.176"], "saddle 2": ["C -4.228 1.771 -1.023", "C -4.025 0.658 -0.298", "C -5.089 -0.372 -0.039", "C -2.685 0.364 0.293", "O -2.430 -0.688 0.868", "O -1.796 1.340 0.150", "C -0.428 1.110 0.580", "Si 0.597 0.071 -0.622", "O -0.561 -0.206 -1.795", "C -0.332 -0.947 -2.985", "O 1.096 -1.447 -0.173", "C 0.270 -2.540 0.215", "O 2.146 0.707 1.261", "C 2.149 -0.150 2.368", "O 4.185 0.679 -0.133", "O 1.782 0.807 -1.490", "O 3.779 -2.057 -0.557", "O 2.071 3.194 1.961", "H -3.433 2.497 -1.200", "H -5.209 1.976 -1.461", "H -5.249 -0.513 1.043", "H -4.794 -1.353 -0.447", "H -6.040 -0.071 -0.499", "H 0.006 2.113 0.645", "H -0.431 0.673 1.587", "H -1.281 -1.027 -3.537", "H 0.031 -1.965 -2.764", "H 0.410 -0.447 -3.631", "H -0.079 -2.416 1.252", "H 0.868 -3.460 0.148", "H -0.606 -2.635 -0.446", "H 2.690 -1.096 2.164", "H 2.632 0.316 3.251", "H 1.121 -0.432 2.674", "H 3.381 0.711 0.567", "H 4.150 -1.157 -0.440", "H 2.682 0.875 -1.101", "H 2.816 -1.906 -0.422", "H 2.097 2.210 1.692", "H 4.774 1.421 0.066", "H 2.964 3.390 2.277"], "the products' complex": ["C -2.738 -0.565 2.320", "C -3.058 -0.064 1.114", "C -4.394 -0.266 0.456", "C -2.066 0.729 0.325", "O -2.297 1.151 -0.800", "O -0.909 0.929 0.949", "C 0.178 1.580 0.240", "Si 1.132 0.362 -0.850", "O 0.458 0.279 -2.373", "C 0.255 1.399 -3.236", "O 2.594 1.152 -0.997", "C 3.635 0.772 -1.901", "O 2.266 -1.218 2.159", "C 1.240 -0.989 3.115", "O -1.489 -1.736 -2.611", "O 1.212 -1.093 -0.235", "O -0.918 -2.617 0.003", "O 3.758 1.063 1.635", "H -1.755 -0.407 2.767", "H -3.465 -1.152 2.886", "H -4.280 -0.784 -0.511", "H -4.880 0.701 0.245", "H -5.056 -0.861 1.099", "H -0.209 2.448 -0.315", "H 0.838 1.953 1.035", "H -0.226 1.040 -4.157", "H 1.214 1.874 -3.497", "H -0.399 2.150 -2.764", "H 3.268 0.755 -2.940", "H 4.032 -0.225 -1.647", "H 4.446 1.509 -1.822", "H 1.674 -1.083 4.122", "H 0.808 0.022 3.015", "H 0.425 -1.727 3.016", "H -0.823 -1.015 -2.595", "H -0.108 -2.020 -0.046", "H 1.858 -1.198 1.237", "H -1.513 -2.183 0.633", "H 3.283 0.244 1.913", "H -1.410 -2.123 -1.710", "H 3.420 1.217 0.729"]}, "run_times": ["search by a learned potential (OrbMol-v2) plus a model of solvation (41 atoms): 1,702 s on 32 vCPUs (AMD EPYC).", "convergence of saddles, with the descents to their ends, by B3LYP-D4 in C-PCM water, in PySCF, 2 runs (41 atoms): 1,614 to 1,816 s each on 16 vCPUs (AMD EPYC).", "relaxation of the lowest candidates by B3LYP-D4 in C-PCM water, in PySCF, 3 runs (41 atoms): 942 to 1,453 s each on 16 vCPUs (AMD EPYC).", "vibrations by B3LYP-D4 in C-PCM water, in PySCF, 11 runs (30 to 41 atoms): 427 to 1,148 s each on 32 vCPUs (AMD EPYC, Intel Xeon).", "search by a learned potential (OrbMol-v2) plus a model of solvation, 3 runs (11 to 30 atoms): 298 to 781 s each on 16 vCPUs (AMD EPYC, Intel Xeon).", "relaxation of the lowest candidates by B3LYP-D4 in C-PCM water, in PySCF, 2 runs (27 to 30 atoms): 299 to 521 s each on 8 vCPUs (Intel Xeon).", "relaxation of the lowest candidates by B3LYP-D4 in C-PCM water, in PySCF, 3 runs (3 to 11 atoms): 15 to 108 s each on 4 vCPUs (AMD EPYC).", "vibrations by B3LYP-D4 in C-PCM water, in PySCF, 3 runs (3 to 11 atoms): 7 to 101 s each on 4 vCPUs (AMD EPYC).", "search by a learned potential (OrbMol-v2) plus a model of solvation, 2 runs (3 to 6 atoms): 10 to 13 s each on 4 vCPUs (AMD EPYC).", "vibrations by B3LYP-D4 in C-PCM water, in PySCF (27 atoms): 780 s on 16 vCPUs (AMD EPYC).", "def2-TZVPD single points in PySCF, in four functionals in SMD water, and in ωB97M-V also in C-PCM and a vacuum, 5 runs (41 atoms): 860 to 959 s each on 16 vCPUs (AMD EPYC).", "def2-TZVPD single points in PySCF, in four functionals in SMD water, and in ωB97M-V also in C-PCM and a vacuum (30 atoms): 693 s on 8 vCPUs (AMD EPYC).", "def2-TZVPD single points in PySCF, in four functionals in SMD water, and in ωB97M-V also in C-PCM and a vacuum, 4 runs (3 to 27 atoms): 18 to 889 s each on 4 vCPUs (AMD EPYC, Intel Xeon)."]}